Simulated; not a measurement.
{"formula": "Sr3In2Ge2", "space_group": "Immm", "property": "relaxed structure and formation energy", "method": {"name": "r²SCAN", "program": "dft", "known_error": "On alloys and other crystals with few anions or none in our tests, it missed measured formation enthalpies by 0.05 eV per atom and volumes by 1.5% on average. Its competing phases and elements may have used any of our builds. Put on one zero, their energies agreed within 0.13 meV per atom in nine of ten, but about one magnetic run in fifty ended in another state."}, "notes": ["A learned potential took the relaxation's first steps, and DFT finished it. No distortion of lower symmetry was looked for, except any that an order of spins or orbitals brings, so the crystal may be unstable against one.", "The hull is built from a list of measured and predicted phases of these elements, in the same method. Most of those were relaxed by a learned potential and then loosely by DFT, which in a few left the potential's cell as it was.", "The states at the Fermi level are averaged over about 0.1 eV.", "A label such as Sr1 counts that element's sites, in the structure's order.", "The formation energy is relative to fcc Sr (ferromagnetic in r²SCAN, unlike the real metal; the moments lower that metal by about 8 meV per Sr atom), tetragonal In and diamond Ge.", "Our list of phases has no other structure of this formula, so none was compared."], "values": {"formation_energy_eV_per_atom": -0.639, "energy_above_hull_meV_per_atom": 39, "cohesive_energy_eV_per_atom": 3.2, "band_gap_eV": 0.0, "states_at_fermi_level_per_eV_per_atom": 0.26, "unenhanced_sommerfeld_coefficient_mJ_per_K2_per_mol_of_atoms": 0.61, "density_g_per_cm3": 4.93, "volume_Å3_per_atom": 30.66, "magnetic_order": "none", "dimensions_of_bonding": 3, "is_polar": false, "nearest_neighbours_Å": {"In–Ge": 2.7, "Sr–Ge": 3.31, "Sr–In": 3.39}, "neighbours": {"Sr1": "8 In at 3.56 Å and 4 Ge at 3.85 Å", "Sr2": "5 Ge (1 at 3.31 and 4 at 3.37 Å), 2 In at 3.39 Å and 4 Sr at 4.16 Å", "In": "2 Ge at 2.70 Å, 1 In at 2.79 Å and 6 Sr (2 at 3.39 and 4 at 3.56 Å)", "Ge": "2 In at 2.70 Å (108° apart) and 7 Sr (1 at 3.31, 4 at 3.37 and 2 at 3.85 Å)"}, "lowest_mixture_of_other_formulas": [{"formula": "SrGe", "space_group": "Cmcm", "share_of_atoms": 0.571, "formation_energy_eV_per_atom": -0.721, "structure_is_from": "the Materials Project"}, {"formula": "SrIn2", "space_group": "P6_3/mmc", "share_of_atoms": 0.429, "formation_energy_eV_per_atom": -0.621, "structure_is_from": "the Materials Project"}], "energy_above_that_mixture_meV_per_atom": 39}, "structure": {"cell": {"a": 4.377, "b": 4.89, "c": 20.053}, "sites": [["Sr", "2a", 0, 0, 0], ["Sr", "4j", 0.5, 0, 0.1862], ["In", "4i", 0, 0, 0.4305], ["Ge", "4j", 0.5, 0, 0.3514]], "relaxed_in": "r²SCAN", "before_relaxation": {"source": "a calculated one from the Alexandria database", "space_group": "Immm", "cell": {"a": 4.404, "b": 4.897, "c": 20.242}, "sites": [["Sr", "2a", 0, 0, 0], ["Sr", "4j", 0.5, 0, 0.1865], ["In", "4i", 0, 0, 0.4302], ["Ge", "4j", 0.5, 0, 0.3503]]}}, "notes_on_the_results": {"notes": ["The relaxed crystal is itself among the listed phases, one built by analogy with a form of Sr₃Al₂Ge₂.", "No moments survive from a start with parallel spins.", "Its electrons could fill whole bands, but these overlap the next by at least 1.68 eV."]}, "run_times": {"relaxation_and_ground_state": ["The learned potential PET-MAD, first guess at the structure, which DFT may not use (7 atoms): 11 s on 4 vCPUs (AMD EPYC).", "r²SCAN single point, 4 runs (7 atoms): from 9 s (160 k-points, light settings) to 28 s (480 k-points) on 4 vCPUs (AMD EPYC), summing to 64 s.", "r²SCAN relaxation (7 atoms, 240 k-points, 6 steps): 9 s on 16 vCPUs (AMD EPYC).", "r²SCAN single point with band energies (7 atoms, 200 k-points, bands at 220 k-points): 8 s on 16 vCPUs (AMD EPYC).", "Together these used 9.5 vCPU-minutes."]}}